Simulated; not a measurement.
{"formula": "La2PmCuS5", "space_group": "Cmc2_1", "property": "relaxed structure and formation energy", "method": {"name": "r²SCAN", "program": "our DFT code", "known_error": "On compounds of trivalent lanthanides with 4f in the core in our tests, it missed measured volumes by 1.5% and five formation enthalpies by 0.1 eV per atom on average. Its competing phases and elements may have used any of our builds. Put on one zero, their energies agreed within 0.13 meV per atom in nine of ten, but about one magnetic run in fifty ended in another state."}, "notes": ["A learned potential took the relaxation's first steps, and DFT finished it. No distortion of lower symmetry was looked for, except any that an order of spins or orbitals brings, so the crystal may be unstable against one.", "The hull is built from a list of measured and predicted phases of these elements, in the same method. Most of those were relaxed by a learned potential and then loosely by DFT, which in a few left the potential's cell as it was.", "The density takes Pm's mass number as 145.", "A label such as La1 counts that element's sites, in the structure's order.", "Our list of phases has no other structure of this formula, so none was compared.", "Pm is calculated as trivalent, with its 4f electrons held in the core, so their moment and levels are left out. Its PAW file is pslibrary's, regenerated with an added f projector that was set by agreement with VASP.", "Holding 4f in the core leaves false steps in formation energy from one lanthanide to the next. The energy above the hull mostly cancels these steps. A frozen 4f shell overstates the lanthanides' contraction.", "Promethium has no stable isotope, so this crystal is radioactive.", "r²SCAN puts Cu's and Ag's filled d levels too high, so such a compound's gap is typically 0.6 to 1.1 eV too narrow, and can close."], "caution": "Some of these results are doubtful; see the notes after them.", "values": {"formation_energy_eV_per_atom": -2.108, "energy_above_hull_meV_per_atom": 21, "band_gap_eV": 0.0, "states_at_fermi_level_per_eV_per_atom": 0.02, "unenhanced_sommerfeld_coefficient_mJ_per_K2_per_mol_of_atoms": 0.05, "density_g_per_cm3": 5.27, "volume_Å3_per_atom": 22.65, "magnetic_order_without_4f_moments": "none", "dimensions_of_bonding": 3, "is_polar": true, "nearest_neighbours_Å": {"Cu–S": 2.28, "Pm–S": 2.75, "La–S": 2.94}, "neighbours": {"La1 and La2": "8 S at 2.94 to 3.32 Å", "Pm": "6 S (1 at 2.75, 1 at 2.80 and 4 at 2.83 Å) and 2 Cu at 3.20 Å [PmS₆ octahedron, angles 84 to 101°]", "Cu": "4 S (1 at 2.28, 2 at 2.34 and 1 at 2.37 Å) and 2 Pm at 3.20 Å [CuS₄ tetrahedron, angles 96 to 118°]", "S1": "2 Cu at 2.34 Å (118° apart), 1 Pm at 2.75 Å and 2 La at 2.96 and 3.10 Å", "S2": "2 Pm at 2.83 Å and 3 La (2 at 3.10 and 1 at 3.11 Å)", "S3": "1 Cu at 2.37 Å, 2 Pm at 2.83 Å and 3 La (2 at 3.10 and 1 at 3.32 Å)", "S4": "1 Pm at 2.80 Å and 4 La (2 at 2.97 and 2 at 2.99 Å)", "S5": "1 Cu at 2.28 Å and 4 La (2 at 2.94 and 2 at 2.96 Å)"}, "shortest_distances_of_other_pairs_Å": {"La–Cu": 3.57, "La–La": 4.0, "Pm–Pm": 4.0, "Cu–Cu": 4.0}, "lowest_mixture_of_other_formulas": [{"formula": "LaPmS3", "space_group": "Pnma", "share_of_atoms": 0.556, "formation_energy_eV_per_atom": -2.467, "structure_is_from": "Alexandria"}, {"formula": "LaCuS2", "space_group": "Pnma", "share_of_atoms": 0.444, "formation_energy_eV_per_atom": -1.706, "structure_is_from": "our own calculations"}], "energy_above_that_mixture_meV_per_atom": 21}, "structure": {"cell": {"a": 3.999, "b": 16.751, "c": 12.173}, "sites": [["La", "4a", 0, 0.1143, 0], ["La", "4a", 0, 0.1179, 0.3463], ["Pm", "4a", 0, 0.1777, 0.6662], ["Cu", "4a", 0, 0.4505, 0.2701], ["S", "4a", 0, 0.0138, 0.6839], ["S", "4a", 0, 0.2999, 0.0042], ["S", "4a", 0, 0.3159, 0.3304], ["S", "4a", 0, 0.3449, 0.6736], ["S", "4a", 0, 0.4933, 0.9406]], "relaxed_in": "r²SCAN", "before_relaxation": {"source": "a calculated one from the Alexandria database", "space_group": "Cmc2_1", "cell": {"a": 3.998, "b": 16.759, "c": 12.157}, "sites": [["La", "4a", 0, 0.1151, 0], ["La", "4a", 0, 0.1169, 0.3465], ["Pm", "4a", 0, 0.1784, 0.6669], ["Cu", "4a", 0, 0.4506, 0.2704], ["S", "4a", 0, 0.0141, 0.6829], ["S", "4a", 0, 0.3005, 0.0044], ["S", "4a", 0, 0.3152, 0.3318], ["S", "4a", 0, 0.3457, 0.6739], ["S", "4a", 0, 0.4936, 0.942]]}}, "notes_on_the_results": {"notes": ["The states at the Fermi level are averaged over about 0.1 eV. Its bands overlap so little that this average may be what gives it most of them, so they and the Sommerfeld coefficient are only rough.", "Through its 8 S, La1 shares faces with 3 La, edges with 3 La, 3 Pm and 2 Cu, and corners with 4 La, 3 Pm and 2 Cu. Through its 8 S, La2 shares faces with 3 La, edges with 3 La, 3 Pm and 2 Cu, and corners with 4 La, 3 Pm and 1 Cu. Through its 6 S, Pm shares edges with 6 La, 2 Pm and 2 Cu, and corners with 6 La. Through its 4 S, Cu shares edges with 4 La and 2 Pm, and corners with 3 La and 2 Cu (Cu–S–Cu 118°).", "The formation energy is relative to double hcp La, double hcp Pm, fcc Cu and orthorhombic S₈.", "No lower state came from starting with parallel spins.", "Any gap is under 0.05 eV, as the valence and conduction bands touch or nearly do. They are at most 0.04 eV apart."]}, "run_times": {"relaxation_and_ground_state": ["The learned potential PET-OMat, first guess at the structure, which DFT may not use (18 atoms): 9 s on 4 vCPUs (AMD EPYC).", "Our DFT code, r²SCAN single point, 2 runs (18 atoms): 51 s (96 k-points, light settings) and 53 s (24 k-points, spin-polarised) on 4 vCPUs (Intel Xeon).", "Our DFT code, r²SCAN single point, 3 runs (18 atoms): from 27 s (96 k-points, spin-polarised, light settings) to 34 s (240 k-points) on 16 vCPUs (Intel Xeon), summing to 92 s.", "Our DFT code, r²SCAN relaxation (18 atoms, 120 k-points, 6 steps): 16 s on 16 vCPUs (AMD EPYC).", "Our DFT code, r²SCAN single point with band energies, 2 runs (18 atoms, 120 k-points): 22 s (bands at 8 k-points) and 37 s (bands at 133 k-points) on 16 vCPUs (Intel Xeon).", "Together these used 52 vCPU-minutes."]}}